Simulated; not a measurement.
{"formula": "In6Ge2IrO8", "space_group": "Fm-3m", "property": "a calculation that gave no result", "of": {"calculation": "magnetocrystalline anisotropy", "settings": {"functional": "r2SCAN", "self-consistent": false}}, "method": {"name": "magnetocrystalline anisotropy, for the crystal as relaxed in r²SCAN", "program": "dft"}, "notes": ["The remaining notes are on the crystal's structure and ground state.", "Without a U, r²SCAN can turn an insulating oxide or halide with moments into a metal.", "r²SCAN can give a metal moments that are too large, or that the real one lacks, and can choose the wrong order."], "caution": "The crystal's structure or ground state is in some doubt; see the notes after the results.", "structure": {"cell": {"a": 10.122}, "sites": [["In", "24e", 0.2512, 0, 0], ["Ge", "8c", 0.25, 0.25, 0.25], ["Ir", "4a", 0, 0, 0], ["O", "32f", 0.3524, 0.3524, 0.3524]], "relaxed_in": "r²SCAN", "starting_structure": "a calculated one from the Alexandria database"}, "ground_state": {"method": "r²SCAN", "program": "dft", "energy_above_hull_meV_per_atom": 86, "magnetic_order": "ferromagnetic", "kind_of_order_is_decided_in_this_method": false}, "notes_on_the_results": {"notes": ["No orbital moments are given, since the spins' response to spin–orbit coupling could not be solved. By its cubic symmetry the crystal has no anisotropy of second order.", "The remaining notes are on the crystal's structure and ground state.", "The magnetic order is undecided, since no order with opposed spins was tried."]}, "run_times": {"this_calculation": ["r²SCAN single point with force-theorem magnetic anisotropy, stopped by an error, 2 runs (17 atoms, 6×6×6 k-mesh, spin-polarised): 56 to 85 s each on 16 vCPUs (Intel Xeon)."]}}